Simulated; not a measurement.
{"formula": "CaAl2O(BO3)2", "space_group": "R-3c", "property": "point defect", "of": {"defect": "F on O's site", "site": ["O", "6a", 0, 0, 0.25]}, "method": {"name": "HSE06 supercell at one k-point, with the atoms held where r²SCAN left them after a search in PBEsol, and corrected for its size", "program": "VASP 6.6.1, with our DFT code for the band gap and the permittivities, and pydefect 0.10.1 for the correction"}, "notes": ["Only the nearest neighbours are listed, so longer bonds may be left out.", "The remaining notes are on the crystal's structure and ground state.", "The gap in r²SCAN is typically 20 to 30% too narrow, by our tests."], "caution": "Some of these results are doubtful; see the notes after them.", "structure": {"cell": {"a": 4.821, "c": 46.675}, "sites": [["Ca", "6b", 0, 0, 0], ["Al", "12c", 0, 0, 0.2141], ["B", "12c", 0, 0, 0.1343], ["O", "6a", 0, 0, 0.25], ["O", "36f", 0.0316, 0.4032, 0.0314]], "relaxed_in": "r²SCAN", "starting_structure": "a calculated one from the Materials Project"}, "values": {"host_band_gap_eV": 6.59, "stable_charges": [1, -1], "transition_levels": [{"charges": "+1/-1", "above_valence_band_eV": 5.38, "below_conduction_band_eV": 1.21}]}, "ground_state": {"method": "r²SCAN", "program": "our DFT code", "energy_above_hull_meV_per_atom": 20, "magnetic_order": "none"}, "notes_on_the_results": {"notes": ["Charges from +1 to −1 were calculated, in a supercell of 96 atoms whose images lie 9.6 Å apart. There, at one mean-value k-point, away from Γ, VASP relaxed ten defect structures with PBEsol, and then, with r²SCAN, the best at each charge that the defect held. A relaxation stops, often at its first step in the second functional, once it is predicted to gain under 4 meV more in the first or 8 meV in the second, and that gain is counted. One that runs out of steps may have up to 50 meV left. The size correction (after Kumagai and Oba) uses a static permittivity of 4.1 to 6.3 by axis. Of two sites it is on the one that is lowest at a charge of +1, by 1.37 eV in PBEsol. Its other charges were started only there, and on another site its levels may differ.", "VASP then ran HSE06 on three of the defect's structures and on the perfect cell, with the atoms held. Those are the states that were stable in r²SCAN or might become so, and the hybrid hasn't tested any other charge. The valence-band top is the perfect cell's highest level, moved by r²SCAN's step from its k-point to the true top, and the gap of 6.6 eV is HSE06's by our DFT code.", "As the Fermi level rises through the gap, the defect's charge goes from +1 to −1. (+1/−1) lies 5.38 eV above the valence-band top and 1.21 eV below the conduction-band bottom. It takes more than one electron at once (negative U), and there the charge 0 lies 0.47 eV higher.", "Counting from the valence-band top, the study from r²SCAN's energies, in the same gap, has (+1/−1) at 5.31 eV.", "At a charge of +1, it has 2 Al at 1.78 Å, where O had 2 Al at 1.68 Å. At a charge of −1, it has 2 Al at 1.98 Å, where O had 2 Al at 1.68 Å, and lies 1.5 Å off the site.", "HSE06 often makes so wide a gap too narrow, by a few tenths of an eV or, in the widest, by over 2 eV, so levels may lie further from one edge or both than is given, and one just inside the true gap may be missed."], "on_the_method": {"known_error": "Twenty donors' levels were 0.13 eV from measured ones on average, but the eight deeper than 0.1 eV were 0.3 off and the worst 1.2."}}, "run_times": {"this_property": ["Our DFT code, r²SCAN single point (24 atoms, 49 k-points): 8 s on 4 vCPUs (Intel Xeon 6975P-C).", "Our DFT code, HSE06 single point (24 atoms, 16 k-points): 17 s on 16 vCPUs (AMD EPYC).", "Our DFT code, r²SCAN single point with band energies (24 atoms, 100 k-points, bands at 4 k-points): 10 s on 4 vCPUs (AMD EPYC).", "Our DFT code, r²SCAN DFPT Γ-point phonons, permittivity and Born charges with their ground state (24 atoms, 49 k-points, further k-points of its own for the field's response): 34 s on 16 vCPUs (AMD EPYC).", "pydefect, finite-size charge corrections, 11 runs: 2 to 4 s each on 4 vCPUs, summing to 28 s.", "Its runs, timed or not, include those on the perfect crystal, and the semilocal search for the defect's structures."]}}